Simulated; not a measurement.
{"formula": "Ge3N4", "space_group": "P6_3/m", "property": "point defect", "of": {"defect": "As on Ge's site"}, "method": {"name": "DD-RSH-CAM supercell at one k-point, with the atoms held where r²SCAN left them after a search in PBEsol, and corrected for its size", "program": "VASP 6.6.1, with our DFT code for the band gap and the permittivities, and pydefect 0.10.1 for the correction", "known_error": "Seventeen donors' levels were 0.19 eV from measured ones on average, but the six deeper than 0.1 eV were 0.4 off and the worst 1.7."}, "notes": ["Charges from +1 to −1 were calculated, in a supercell of 84 atoms whose images lie 10.1 Å apart. There, at one mean-value k-point, away from Γ, VASP relaxed ten defect structures with PBEsol, and then, with r²SCAN, the best at each charge that the defect held. A relaxation stops, often at its first step in the second functional, once it is predicted to gain under 4 meV more in the first or 8 meV in the second, and that gain is counted. One that runs out of steps may have up to 50 meV left. The size correction (after Kumagai and Oba) uses a static permittivity of 9.2 to 9.4 by axis.", "VASP then ran DD-RSH-CAM on four of the defect's structures and on the perfect cell, with the atoms held. Those are the states that were stable in r²SCAN or might become so, and the hybrid hasn't tested any other charge. The valence-band top is the perfect cell's highest level, moved by r²SCAN's step from its k-point to the true top, and the gap of 4.4 eV is DD-RSH-CAM's by our DFT code. DD-RSH-CAM's share of exact exchange falls from 100% at short range to 21% at long range, which is the inverse of the crystal's electronic permittivity, and is half way between at 0.3 Å.", "Only the nearest neighbours are listed, so longer bonds may be left out.", "The remaining notes are on the crystal's structure and ground state.", "The gap in r²SCAN is typically 20 to 30% too narrow, by our tests."], "caution": "Some of these results are doubtful; see the notes after them.", "values": {"host_band_gap_eV": 4.43, "stable_charges": null, "transition_levels": [{"charges": "+1/-1", "above_valence_band_eV": null, "below_conduction_band_eV": null}]}, "structure": {"cell": {"a": 8.044, "c": 3.08}, "sites": [["Ge", "6h", 0.1714, 0.4063, 0.25], ["N", "2c", "1/3", "2/3", 0.25], ["N", "6h", 0.3306, 0.3028, 0.25]], "relaxed_in": "r²SCAN", "starting_structure": "a calculated one from the Materials Project"}, "ground_state": {"method": "r²SCAN", "program": "our DFT code", "energy_above_hull_meV_per_atom": 0, "magnetic_order": "none"}, "notes_on_the_results": {"notes": ["As the Fermi level rises through the gap, the defect's charge seems to go from +1 to −1. (+1/−1) isn't settled: at a charge of 0, the study in r²SCAN, with self-interaction taken out, traps its electron, and the hybrid binds it less than that study does, and by under 0.6 eV if at all, on a structure from that study. Whatever that state's energy, the charges +1 and −1 cross 4.01 eV above the valence-band top and 0.42 eV below the conduction-band bottom, so the donor level is at least that deep. The charge of −1 may not be stable at all, since the state at a charge of 0 may lie lower.", "Counting from the valence-band top, the study from r²SCAN's energies, in HSE06's gap of 3.7 eV, has (+1/0) at 3.16 eV; (0/−1) unsettled at 3.21 eV. That puts (+1/0) 0.54 eV below HSE06's conduction-band bottom. That study's energy at a charge of 0 isn't plain r²SCAN's, whose self-interaction tends to spread a carrier. The trapped electron's energy is taken from its orbital, as calculated in the same structure without that carrier. Not all of that study's levels are settled.", "At a charge of +1, it has 4 N at 1.79 Å, where Ge had 4 N at 1.84 Å. At a charge of −1, it has 3 N at 1.87 to 1.89 Å, where Ge had 4 N at 1.84 Å (of which 1 N is now 2.51 Å away), and one N atom has moved 1.0 Å away from the defect's site.", "With self-interaction taken out, the study in r²SCAN traps an electron 0.54 eV from the conduction-band bottom, at a charge of 0. Methods can differ by half an eV or more on such a carrier, even on one structure.", "These further numbers aren't settled. A state at a charge of 0 isn't counted, since a carrier is bound less than in r²SCAN with its self-interaction taken out. If it is counted, then by DD-RSH-CAM's own states, at +1, 0 and −1, the metastable (+1/0) lies 0.24 eV below the conduction-band bottom."]}, "run_times": {"this_property": ["Our DFT code, r²SCAN DFPT permittivity and Born charges with their ground state (14 atoms, 144 k-points, further k-points of its own for the field's response): 13 s on 16 vCPUs (AMD EPYC).", "Our DFT code, RPA@r²SCAN dielectric matrix at one q-point with its ground state (14 atoms, 3 k-points, 720 empty bands, 150 eV screening cutoff): 8 s on 16 vCPUs (AMD EPYC).", "Our DFT code, DD-RSH-CAM single point (14 atoms, 72 k-points): 27 s on 16 vCPUs (AMD EPYC).", "Our DFT code, r²SCAN single point (14 atoms, 72 k-points): 7 s on 4 vCPUs (AMD EPYC).", "Our DFT code, HSE06 single point (14 atoms, 72 k-points): 19 s on 16 vCPUs (AMD EPYC).", "Our DFT code, r²SCAN single point with band energies (14 atoms, 160 k-points, bands at 4 k-points): 11 s on 4 vCPUs (AMD EPYC).", "Our DFT code, r²SCAN DFPT Γ-point phonons, permittivity and Born charges with their ground state (14 atoms, 144 k-points, further k-points of its own for the field's response): 40 s on 16 vCPUs (AMD EPYC).", "pydefect, finite-size charge corrections, 19 runs: 2 to 4 s each on 4 vCPUs (AMD EPYC), summing to 53 s.", "Its runs, timed or not, include those on the perfect crystal, and the semilocal search for the defect's structures."]}}